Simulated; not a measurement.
{"formula": "Cs4AgAuAs2", "space_group": "C2/m", "property": "relaxed structure and formation energy", "method": {"name": "r²SCAN+rVV10", "program": "dft"}, "notes": ["A learned potential took the relaxation's first steps, and DFT finished it. No distortion of lower symmetry was looked for, except any that an order of spins or orbitals brings, so the crystal may be unstable against one.", "The values with spin–orbit coupling rest on a further run, with no atom moved. All the others leave it out.", "The hull is built from a list of measured and predicted phases of these elements, in the same method. Most of those were relaxed by a learned potential and then loosely by DFT, which in a few left the potential's cell as it was.", "In our tests the cohesive energies of 22 transition metals missed by 0.4 eV per atom on average, and a compound carries its elements' errors in proportion.", "The formation energy is relative to bcc Cs, fcc Ag, fcc Au and grey As.", "Our list of phases has no other structure of this formula, so none was compared."], "caution": "Some of these results are doubtful; see the notes after them.", "values": {"formation_energy_eV_per_atom": -0.561, "energy_above_hull_meV_per_atom": 0, "cohesive_energy_eV_per_atom": 2.59, "band_gap_eV": 1.08, "gap_is_direct": false, "least_direct_gap_eV": 1.17, "density_g_per_cm3": 5.8, "volume_Å3_per_atom": 35.3, "magnetic_order": "none", "formation_energy_with_spin_orbit_eV_per_atom": -0.559, "band_gap_with_spin_orbit_eV": 1.05, "least_direct_gap_with_spin_orbit_eV": 1.13, "dimensions_of_bonding": 3, "is_polar": false, "nearest_neighbours_Å": {"Au–As": 2.5, "Ag–As": 2.53, "Cs–As": 3.7}, "neighbours": {"Cs": "4 As at 3.70 to 3.84 Å, 1 Au at 3.74 Å, 1 Ag at 3.74 Å and 1 Cs at 3.77 Å [CsAs₄, with angles of 87, 114, 116 and 132°]", "Ag": "2 As at 2.53 Å (180° apart) and 2 Au at 3.21 Å", "Au": "2 As at 2.50 Å (180° apart) and 2 Ag at 3.21 Å", "As": "1 Au at 2.50 Å, 1 Ag at 2.53 Å (Au–As–Ag 79°) and 8 Cs at 3.70 to 3.84 Å"}, "lowest_mixture_of_other_formulas": [{"formula": "Cs2AgAs", "space_group": "Cmcm", "share_of_atoms": 0.5, "formation_energy_eV_per_atom": -0.496, "structure_is_by_analogy": true}, {"formula": "Cs2AuAs", "space_group": "Cmcm", "share_of_atoms": 0.5, "formation_energy_eV_per_atom": -0.623, "structure_is_by_analogy": true}], "energy_above_that_mixture_meV_per_atom": -2}, "structure": {"cell": {"a": 7.983, "b": 11.017, "c": 6.422, "beta": 90.19}, "sites": [["Cs", "8j", 0.1493, 0.329, 0.7481], ["Ag", "2a", 0, 0, 0], ["Au", "2c", 0, 0, 0.5], ["As", "4i", 0.2428, 0, 0.748]], "relaxed_in": "r²SCAN+rVV10", "before_relaxation": {"source": "a calculated one from the Open Quantum Materials Database", "space_group": "C2/m", "cell": {"a": 8.008, "b": 11.201, "c": 6.784, "beta": 90.1}, "sites": [["Cs", "8j", 0.1539, 0.3295, 0.7481], ["Ag", "2a", 0, 0, 0], ["Au", "2c", 0, 0, 0.5], ["As", "4i", 0.2376, 0, 0.7478]]}}, "notes_on_the_results": {"notes": ["The relaxed crystal is itself among the listed phases, one from OQMD.", "No moments survive from a start with parallel spins.", "The band gap is indirect, from Γ to the zone-boundary point k = (0.5, 0.5, 0). The least direct gap lies at Γ. Here k is in the reciprocal axes of the conventional cell.", "At its size, the gap in r²SCAN+rVV10 is typically 20 to 40% too narrow, by our tests, and can be under half the real one."], "on_the_method": {"known_error": "On compounds with a large volume per atom in our tests, it missed measured formation enthalpies by 0.06 eV per atom and volumes by 1.7% on average. Its competing phases and elements may have used any of our builds. Put on one zero, their energies agreed within 0.13 meV per atom in nine of ten, but about one magnetic run in fifty ended in another state."}}, "run_times": {"relaxation_and_ground_state": ["The learned potential PET-MAD, first guess at the structure, which DFT may not use (8 atoms): 15 s on 4 vCPUs (AMD EPYC).", "r²SCAN+rVV10 single point, 2 runs (8 atoms): 10 s (3×3×3 k-mesh) and 14 s (36 k-points, spin-polarised) on 4 vCPUs (Intel Xeon).", "r²SCAN+rVV10 relaxation (8 atoms, 36 k-points, 6 steps): 44 s on 4 vCPUs (Intel Xeon).", "r²SCAN+rVV10 relaxation (8 atoms, 144 k-points, 5 steps): 24 s on 16 vCPUs (Intel Xeon).", "r²SCAN+rVV10 single point with band energies (8 atoms, 36 k-points, bands at 76 k-points): 5 s on 16 vCPUs (AMD EPYC).", "r²SCAN+rVV10 single point with band energies (8 atoms, 36 k-points, bands at 27 k-points): 13 s on 4 vCPUs (Intel Xeon).", "r²SCAN+rVV10+SOC single point with band energies (8 atoms, 3×3×3 k-mesh, bands at 10 k-points): 10 s on 16 vCPUs (Intel Xeon).", "Together these used 17 vCPU-minutes."]}}